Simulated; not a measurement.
{"material": "amorphous In₀.₆Si₀.₄O₁.₇ on GaN", "family": "amorphous insulators on GaN and silicon carbide", "design": {"channel": "GaN", "host": "In", "guest": "Si", "share": 0.4, "nitrogen": 0}, "what": "one periodic stack of amorphous In₀.₆Si₀.₄O₁.₇ and GaN(0001), with two interfaces", "formula": "Ga120In28H18N120O89Si19", "method": "Quenched from the melt with the learned potential PET-MAD, and partly relaxed in r²SCAN with the channel's inner planes held. The barriers use this stack's line-up, HSE06 edges for the channel, and dielectric-dependent PBE0 edges for the vibrating glass. The channel is two mirrored halves, whose backs are capped with hydrogen and face each other across a gap.", "check_against_measurements": {"summary": "Barriers for holes were compared with 18 photoemission values from three groups, mostly of simple oxides on GaN. A change of insulator within one group's values was 0.63 eV off, against 1.03 eV for predicting no change, but among the metal oxides alone it was hardly better than predicting no change. Barriers for electrons failed the same check (1.6 eV off, no better than no change), and oxynitrides, the interface's own dipole and the other properties are unchecked.", "properties": {"barrier for holes": {"bar": "missed, with an error in a change of 0.63 eV, where 0.5 was allowed and predicting no change gives 1.03", "least_change_taken_as_resolved": "0.65 eV"}}, "failed": {"barrier for electrons": "an error in a change of 1.63 eV, against a bar of 0.50 and 1.60 for predicting no change"}}, "known_limit": "Against 12 measured cases on GaN and SiC, ten of this method's conduction edges were within about 0.8 eV, as often high as low. MgO's was about 3 eV too low, and that of an oxide of Al and Ti 1.5 eV too high. So a change in the barrier for electrons between insulators was no better than predicting none.", "caveats": ["By our own rule, a cell is partly crystallised if its cations' strongest Bragg peak is over half a perfect crystal's. Glassy ones have 0.15 to 0.4 of it, and some lie between.", "The hybrid's gaps of these glasses can miss those of real films by about 2 eV either way. Silica's is 9.9 eV against a measured 8.9 (Afanas'ev and Stesmans, 2000), and MgO's barriers on GaN are 2.3 eV for holes and 0.1 for electrons, against a measured 1.2 and 2.8 (Supardan and colleagues, 2019)."], "quench_ps": 13.8, "partly_crystallised": false, "strongest_bragg_peak_of_the_cations": 0.161, "barriers_ev": {"electrons": -0.534, "holes": 1.96}, "r2scan_gap_at_one_k_point_ev": 1.44, "largest_force_left_ev_angstrom": 0.101, "structure_from_learned_potential": {"lattice_angstrom": [[9.567, 5.524, 0.0], [-9.567, 5.524, 0.0], [0.0, 0.0, 47.953]], "sites_fractional": [["Ga", 0.0071, 0.5002, 0.5871], ["Ga", 0.1719, 0.8341, 0.5874], ["Ga", 0.0082, 0.003, 0.5841], ["Ga", 0.1779, 0.3375, 0.5848], ["Ga", 0.343, 0.6721, 0.5882], ["Ga", 0.3373, 0.1677, 0.5837], ["Ga", 0.5067, 0.502, 0.5846], ["Ga", 0.6776, 0.8401, 0.585], ["Ga", 0.5062, 0.0017, 0.5849], ["Ga", 0.6711, 0.3344, 0.581], ["Ga", 0.8373, 0.6721, 0.5871], ["Ga", 0.8391, 0.1691, 0.5836], ["N", 0.1737, 0.6684, 0.5734], ["N", 0.338, 0.9984, 0.572], ["N", 0.1728, 0.169, 0.5704], ["N", 0.3437, 0.5085, 0.572], ["N", 0.5073, 0.8361, 0.5723], ["N", 0.5032, 0.3349, 0.5704], ["N", 0.6723, 0.6706, 0.5717], ["N", 0.8423, 0.0051, 0.571], ["N", 0.6715, 0.1657, 0.57], ["N", 0.841, 0.5056, 0.5729], ["N", 0.0052, 0.8321, 0.5722], ["N", 0.0065, 0.3354, 0.5717], ["Ga", 0.1681, 0.6672, 0.5324], ["Ga", 0.3335, 0.9989, 0.5314], ["Ga", 0.1671, 0.1671, 0.5306], ["Ga", 0.3349, 0.502, 0.5315], ["Ga", 0.5004, 0.8329, 0.5316], ["Ga", 0.4995, 0.3335, 0.5303], ["Ga", 0.6676, 0.6672, 0.5313], ["Ga", 0.8344, 0.0006, 0.5307], ["Ga", 0.6668, 0.1654, 0.5301], ["Ga", 0.836, 0.5024, 0.5316], ["Ga", 0.0008, 0.8325, 0.5316], ["Ga", 0.0011, 0.3341, 0.5313], ["N", 0.0, 0.5, 0.5176], ["N", 0.1667, 0.8333, 0.5176], ["N", 0.0, 0.0, 0.5176], ["N", 0.1667, 0.3333, 0.5176], ["N", 0.3333, 0.6667, 0.5176], ["N", 0.3333, 0.1667, 0.5176], ["N", 0.5, 0.5, 0.5176], ["N", 0.6667, 0.8333, 0.5176], ["N", 0.5, 0.0, 0.5176], ["N", 0.6667, 0.3333, 0.5176], ["N", 0.8333, 0.6667, 0.5176], ["N", 0.8333, 0.1667, 0.5176], ["Ga", 0.0, 0.5, 0.4768], ["Ga", 0.1667, 0.8333, 0.4768], ["Ga", 0.0, 0.0, 0.4768], ["Ga", 0.1667, 0.3333, 0.4768], ["Ga", 0.3333, 0.6667, 0.4768], ["Ga", 0.3333, 0.1667, 0.4768], ["Ga", 0.5, 0.5, 0.4768], ["Ga", 0.6667, 0.8333, 0.4768], ["Ga", 0.5, 0.0, 0.4768], ["Ga", 0.6667, 0.3333, 0.4768], ["Ga", 0.8333, 0.6667, 0.4768], ["Ga", 0.8333, 0.1667, 0.4768], ["N", 0.1667, 0.6667, 0.4634], ["N", 0.3333, 1.0, 0.4634], ["N", 0.1667, 0.1667, 0.4634], ["N", 0.3333, 0.5, 0.4634], ["N", 0.5, 0.8333, 0.4634], ["N", 0.5, 0.3333, 0.4634], ["N", 0.6667, 0.6667, 0.4634], ["N", 0.8333, 1.0, 0.4634], ["N", 0.6667, 0.1667, 0.4634], ["N", 0.8333, 0.5, 0.4634], ["N", 0.0, 0.8333, 0.4634], ["N", 1.0, 0.3333, 0.4634], ["Ga", 0.1667, 0.6667, 0.4226], ["Ga", 0.3333, 1.0, 0.4226], ["Ga", 0.1667, 0.1667, 0.4226], ["Ga", 0.3333, 0.5, 0.4226], ["Ga", 0.5, 0.8333, 0.4226], ["Ga", 0.5, 0.3333, 0.4226], ["Ga", 0.6667, 0.6667, 0.4226], ["Ga", 0.8333, 1.0, 0.4226], ["Ga", 0.6667, 0.1667, 0.4226], ["Ga", 0.8333, 0.5, 0.4226], ["Ga", 0.0, 0.8333, 0.4226], ["Ga", 1.0, 0.3333, 0.4226], ["N", 0.0, 0.5, 0.4093], ["N", 0.1667, 0.8333, 0.4093], ["N", 0.0, 0.0, 0.4093], ["N", 0.1667, 0.3333, 0.4093], ["N", 0.3333, 0.6667, 0.4093], ["N", 0.3333, 0.1667, 0.4093], ["N", 0.5, 0.5, 0.4093], ["N", 0.6667, 0.8333, 0.4093], ["N", 0.5, 0.0, 0.4093], ["N", 0.6667, 0.3333, 0.4093], ["N", 0.8333, 0.6667, 0.4093], ["N", 0.8333, 0.1667, 0.4093], ["Ga", 0.0, 0.5, 0.3685], ["Ga", 0.1667, 0.8333, 0.3685], ["Ga", 0.0, 0.0, 0.3685], ["Ga", 0.1667, 0.3333, 0.3685], ["Ga", 0.3333, 0.6667, 0.3685], ["Ga", 0.3333, 0.1667, 0.3685], ["Ga", 0.5, 0.5, 0.3685], ["Ga", 0.6667, 0.8333, 0.3685], ["Ga", 0.5, 0.0, 0.3685], ["Ga", 0.6667, 0.3333, 0.3685], ["Ga", 0.8333, 0.6667, 0.3685], ["Ga", 0.8333, 0.1667, 0.3685], ["N", 0.1667, 0.6667, 0.3551], ["N", 0.3333, 1.0, 0.3551], ["N", 0.1667, 0.1667, 0.3551], ["N", 0.3333, 0.5, 0.3551], ["N", 0.5, 0.8333, 0.3551], ["N", 0.5, 0.3333, 0.3551], ["N", 0.6667, 0.6667, 0.3551], ["N", 0.8333, 1.0, 0.3551], ["N", 0.6667, 0.1667, 0.3551], ["N", 0.8333, 0.5, 0.3551], ["N", 0.0, 0.8333, 0.3551], ["N", 1.0, 0.3333, 0.3551], ["H", 0.3333, 1.0, 0.3338], ["H", 0.1667, 0.1667, 0.3338], ["H", 0.3333, 0.5, 0.3338], ["H", 0.5, 0.8333, 0.3338], ["H", 0.6667, 0.6667, 0.3338], ["H", 0.6667, 0.1667, 0.3338], ["H", 0.8333, 0.5, 0.3338], ["H", 0.0, 0.8333, 0.3338], ["H", 1.0, 0.3333, 0.3338], ["Ga", 0.0006, 0.5043, 0.006], ["Ga", 0.1644, 0.8368, 0.9994], ["Ga", 0.9934, 0.9952, 0.0001], ["Ga", 0.1633, 0.3318, 0.0013], ["Ga", 0.3301, 0.6601, 0.997], ["Ga", 0.3282, 0.1631, 0.001], ["Ga", 0.4919, 0.4947, 0.9995], ["Ga", 0.6765, 0.8219, 0.9996], ["Ga", 0.4958, 0.0001, 0.9986], ["Ga", 0.6612, 0.3421, 0.9995], ["Ga", 0.8175, 0.6641, 0.9978], ["Ga", 0.8277, 0.1654, 0.0009], ["N", 0.1684, 0.6715, 0.013], ["N", 0.3315, 0.9985, 0.0147], ["N", 0.1613, 0.1633, 0.0138], ["N", 0.3241, 0.4976, 0.0142], ["N", 0.5032, 0.8304, 0.0093], ["N", 0.4916, 0.3289, 0.0142], ["N", 0.6534, 0.6527, 0.016], ["N", 0.8286, 0.9987, 0.014], ["N", 0.6631, 0.1718, 0.0117], ["N", 0.8336, 0.5044, 0.0132], ["N", 0.9941, 0.8287, 0.0126], ["N", 0.9966, 0.3343, 0.014], ["Ga", 0.1691, 0.6694, 0.0542], ["Ga", 0.3333, 0.0001, 0.0543], ["Ga", 0.1663, 0.1658, 0.0542], ["Ga", 0.333, 0.5004, 0.054], ["Ga", 0.5008, 0.8326, 0.0523], ["Ga", 0.4986, 0.3333, 0.0541], ["Ga", 0.6651, 0.6648, 0.0549], ["Ga", 0.8328, 0.9991, 0.0542], ["Ga", 0.6655, 0.1675, 0.0533], ["Ga", 0.832, 0.5012, 0.0543], ["Ga", 0.9992, 0.8324, 0.0533], ["Ga", 0.0001, 0.3326, 0.0549], ["N", 0.0, 0.5, 0.0675], ["N", 0.1667, 0.8333, 0.0675], ["N", 0.0, 0.0, 0.0675], ["N", 0.1667, 0.3333, 0.0675], ["N", 0.3333, 0.6667, 0.0675], ["N", 0.3333, 0.1667, 0.0675], ["N", 0.5, 0.5, 0.0675], ["N", 0.6667, 0.8333, 0.0675], ["N", 0.5, 0.0, 0.0675], ["N", 0.6667, 0.3333, 0.0675], ["N", 0.8333, 0.6667, 0.0675], ["N", 0.8333, 0.1667, 0.0675], ["Ga", 0.0, 0.5, 0.1083], ["Ga", 0.1667, 0.8333, 0.1083], ["Ga", 0.0, 0.0, 0.1083], ["Ga", 0.1667, 0.3333, 0.1083], ["Ga", 0.3333, 0.6667, 0.1083], ["Ga", 0.3333, 0.1667, 0.1083], ["Ga", 0.5, 0.5, 0.1083], ["Ga", 0.6667, 0.8333, 0.1083], ["Ga", 0.5, 0.0, 0.1083], ["Ga", 0.6667, 0.3333, 0.1083], ["Ga", 0.8333, 0.6667, 0.1083], ["Ga", 0.8333, 0.1667, 0.1083], ["N", 0.1667, 0.6667, 0.1217], ["N", 0.3333, 1.0, 0.1217], ["N", 0.1667, 0.1667, 0.1217], ["N", 0.3333, 0.5, 0.1217], ["N", 0.5, 0.8333, 0.1217], ["N", 0.5, 0.3333, 0.1217], ["N", 0.6667, 0.6667, 0.1217], ["N", 0.8333, 1.0, 0.1217], ["N", 0.6667, 0.1667, 0.1217], ["N", 0.8333, 0.5, 0.1217], ["N", 0.0, 0.8333, 0.1217], ["N", 1.0, 0.3333, 0.1217], ["Ga", 0.1667, 0.6667, 0.1625], ["Ga", 0.3333, 1.0, 0.1625], ["Ga", 0.1667, 0.1667, 0.1625], ["Ga", 0.3333, 0.5, 0.1625], ["Ga", 0.5, 0.8333, 0.1625], ["Ga", 0.5, 0.3333, 0.1625], ["Ga", 0.6667, 0.6667, 0.1625], ["Ga", 0.8333, 1.0, 0.1625], ["Ga", 0.6667, 0.1667, 0.1625], ["Ga", 0.8333, 0.5, 0.1625], ["Ga", 0.0, 0.8333, 0.1625], ["Ga", 1.0, 0.3333, 0.1625], ["N", 0.0, 0.5, 0.1758], ["N", 0.1667, 0.8333, 0.1758], ["N", 0.0, 0.0, 0.1758], ["N", 0.1667, 0.3333, 0.1758], ["N", 0.3333, 0.6667, 0.1758], ["N", 0.3333, 0.1667, 0.1758], ["N", 0.5, 0.5, 0.1758], ["N", 0.6667, 0.8333, 0.1758], ["N", 0.5, 0.0, 0.1758], ["N", 0.6667, 0.3333, 0.1758], ["N", 0.8333, 0.6667, 0.1758], ["N", 0.8333, 0.1667, 0.1758], ["Ga", 0.0, 0.5, 0.2166], ["Ga", 0.1667, 0.8333, 0.2166], ["Ga", 0.0, 0.0, 0.2166], ["Ga", 0.1667, 0.3333, 0.2166], ["Ga", 0.3333, 0.6667, 0.2166], ["Ga", 0.3333, 0.1667, 0.2166], ["Ga", 0.5, 0.5, 0.2166], ["Ga", 0.6667, 0.8333, 0.2166], ["Ga", 0.5, 0.0, 0.2166], ["Ga", 0.6667, 0.3333, 0.2166], ["Ga", 0.8333, 0.6667, 0.2166], ["Ga", 0.8333, 0.1667, 0.2166], ["N", 0.1667, 0.6667, 0.23], ["N", 0.3333, 1.0, 0.23], ["N", 0.1667, 0.1667, 0.23], ["N", 0.3333, 0.5, 0.23], ["N", 0.5, 0.8333, 0.23], ["N", 0.5, 0.3333, 0.23], ["N", 0.6667, 0.6667, 0.23], ["N", 0.8333, 1.0, 0.23], ["N", 0.6667, 0.1667, 0.23], ["N", 0.8333, 0.5, 0.23], ["N", 0.0, 0.8333, 0.23], ["N", 1.0, 0.3333, 0.23], ["H", 0.3333, 1.0, 0.2513], ["H", 0.1667, 0.1667, 0.2513], ["H", 0.3333, 0.5, 0.2513], ["H", 0.5, 0.8333, 0.2513], ["H", 0.6667, 0.6667, 0.2513], ["H", 0.6667, 0.1667, 0.2513], ["H", 0.8333, 0.5, 0.2513], ["H", 0.0, 0.8333, 0.2513], ["H", 1.0, 0.3333, 0.2513], ["Si", 0.66, 0.4581, 0.9354], ["In", 0.625, 0.9526, 0.7166], ["O", 0.9793, 0.6212, 0.6761], ["O", 0.3292, 0.3608, 0.768], ["O", 0.123, 0.4862, 0.8497], ["O", 0.617, 0.6759, 0.6626], ["In", 0.4177, 0.262, 0.8813], ["In", 0.9293, 0.1971, 0.7686], ["O", 0.617, 0.3006, 0.7638], ["O", 0.4567, 0.5154, 0.9639], ["O", 0.0955, 0.8908, 0.8208], ["O", 0.7293, 0.0876, 0.784], ["O", 0.9561, 0.3364, 0.679], ["O", 0.0895, 0.3032, 0.7382], ["In", 0.8269, 0.0825, 0.8656], ["O", 0.856, 0.1719, 0.9635], ["In", 0.1793, 0.0101, 0.6472], ["Si", 0.3291, 0.0196, 0.9504], ["O", 0.9977, 0.0303, 0.9616], ["O", 0.3245, 0.0018, 0.9162], ["O", 0.3947, 0.3661, 0.6758], ["In", 0.522, 0.5504, 0.7605], ["In", 0.1581, 0.4351, 0.8089], ["O", 0.2491, 0.2178, 0.72], ["O", 0.1846, 0.8925, 0.9629], ["O", 0.364, 0.7087, 0.6267], ["O", 0.7085, 0.6422, 0.7417], ["O", 0.7743, 0.4146, 0.9247], ["O", 0.0398, 0.491, 0.9283], ["O", 0.2759, 0.6031, 0.7829], ["O", 0.473, 0.7931, 0.6907], ["O", 0.6058, 0.9715, 0.8472], ["O", 0.1088, 0.5818, 0.7361], ["O", 0.3414, 0.1555, 0.6214], ["In", 0.5469, 0.0969, 0.7805], ["O", 0.8116, 0.2624, 0.8631], ["In", 0.1673, 0.6657, 0.6481], ["O", 0.8284, 0.1874, 0.6232], ["O", 0.9143, 0.6038, 0.8204], ["O", 0.2353, 0.7243, 0.9124], ["In", 0.4158, 0.5611, 0.6802], ["O", 0.0082, 0.8774, 0.6746], ["In", 0.914, 0.8223, 0.9382], ["O", 0.0255, 0.4912, 0.6251], ["Si", 0.6209, 0.2577, 0.731], ["O", 0.9695, 0.757, 0.7237], ["O", 0.658, 0.2078, 0.6655], ["O", 0.0391, 0.1402, 0.8679], ["In", 0.5503, 0.852, 0.649], ["O", 0.2603, 0.8658, 0.8668], ["O", 0.7426, 0.7125, 0.8444], ["O", 0.6671, 0.2551, 0.8175], ["O", 0.2107, 0.3527, 0.6215], ["O", 0.0197, 0.9986, 0.6215], ["Si", 0.0416, 0.5669, 0.7654], ["O", 0.3773, 0.1022, 0.7974], ["O", 0.0832, 0.2207, 0.7992], ["In", 0.9447, 0.1734, 0.7009], ["In", 0.7282, 0.6074, 0.8793], ["In", 0.545, 0.5966, 0.8313], ["O", 0.2388, 0.2154, 0.9049], ["O", 0.7837, 0.7796, 0.9725], ["In", 0.0617, 0.063, 0.8283], ["O", 0.2764, 0.5023, 0.914], ["O", 0.4872, 0.4714, 0.8715], ["Si", 0.8657, 0.6887, 0.7496], ["Si", 0.6729, 0.2659, 0.8514], ["O", 0.2038, 0.8231, 0.693], ["In", 0.3664, 0.2839, 0.8055], ["In", 0.8698, 0.938, 0.6526], ["Si", 0.6813, 0.1762, 0.6339], ["O", 0.9515, 0.6598, 0.9481], ["O", 0.112, 0.712, 0.7845], ["In", 0.3239, 0.9952, 0.8345], ["O", 0.7239, 0.4298, 0.8585], ["Si", 0.211, 0.5892, 0.9303], ["O", 0.551, 0.0222, 0.6242], ["In", 0.3034, 0.5042, 0.8712], ["Si", 0.0723, 0.106, 0.8992], ["Si", 0.3231, 0.8756, 0.8975], ["Si", 0.9325, 0.5502, 0.9238], ["In", 0.4996, 0.293, 0.6462], ["O", 0.8799, 0.5514, 0.7604], ["O", 0.6589, 0.2966, 0.6184], ["O", 0.9431, 0.6165, 0.892], ["O", 0.0156, 0.9437, 0.9047], ["Si", 0.0089, 0.7507, 0.8023], ["O", 0.545, 0.7184, 0.7898], ["O", 0.4672, 0.0204, 0.9619], ["O", 0.5104, 0.3492, 0.9213], ["O", 0.4476, 0.8854, 0.7974], ["Si", 0.988, 0.1676, 0.9514], ["O", 0.7053, 0.8719, 0.6225], ["In", 0.9529, 0.5084, 0.8579], ["O", 0.1376, 0.3026, 0.9623], ["O", 0.4804, 0.9016, 0.8963], ["Si", 0.6721, 0.5902, 0.6431], ["O", 0.1768, 0.8356, 0.6262], ["O", 0.8563, 0.0001, 0.8278], ["O", 0.5127, 0.2919, 0.7147], ["O", 0.5695, 0.4717, 0.7991], ["O", 0.7752, 0.34, 0.7195], ["O", 0.7102, 0.8986, 0.8877], ["O", 0.516, 0.1633, 0.8634], ["O", 0.8133, 0.6839, 0.6255], ["Si", 0.3686, 0.2415, 0.6976], ["O", 0.2776, 0.1627, 0.8431], ["Si", 0.414, 0.7493, 0.7784], ["In", 0.8218, 0.4142, 0.6796], ["O", 0.3715, 0.5015, 0.7256], ["In", 0.7445, 0.4405, 0.7957], ["O", 0.557, 0.0867, 0.7343], ["O", 0.4656, 0.7054, 0.86], ["O", 0.4462, 0.7916, 0.7456], ["O", 0.0363, 0.1391, 0.6673], ["O", 0.9881, 0.4203, 0.7837], ["In", 0.3318, 0.3554, 0.9395], ["In", 0.2784, 0.7042, 0.7127], ["In", 0.0462, 0.3166, 0.644], ["O", 0.6807, 0.4741, 0.663], ["O", 0.5406, 0.4878, 0.6222], ["O", 0.6666, 0.4541, 0.9693], ["O", 0.3309, 0.4409, 0.828], ["O", 0.2642, 0.6282, 0.9615], ["O", 0.3316, 0.1645, 0.9614], ["O", 0.7135, 0.6166, 0.9219], ["O", 0.2321, 0.5643, 0.6777], ["In", 0.6684, 0.9206, 0.8098], ["O", 0.9134, 0.7784, 0.7793], ["O", 0.9873, 0.1646, 0.9178], ["Si", 0.2515, 0.3448, 0.7377], ["Si", 0.5622, 0.861, 0.8738], ["Si", 0.0368, 0.7689, 0.6925], ["O", 0.7373, 0.9849, 0.6777], ["O", 0.3412, 0.1171, 0.6767], ["O", 0.8288, 0.0602, 0.7342]]}, "structure_after_r2scan": {"lattice_angstrom": [[9.567, 5.524, 0.0], [-9.567, 5.524, 0.0], [0.0, 0.0, 47.953]], "sites_fractional": [["Ga", 0.0059, 0.5001, 0.5865], ["Ga", 0.1706, 0.8332, 0.5867], ["Ga", 0.0075, 0.0031, 0.5841], ["Ga", 0.1768, 0.3372, 0.5851], ["Ga", 0.3417, 0.6716, 0.5878], ["Ga", 0.3366, 0.167, 0.5835], ["Ga", 0.5056, 0.5012, 0.5842], ["Ga", 0.6768, 0.8398, 0.5849], ["Ga", 0.5054, 0.0012, 0.5845], ["Ga", 0.6702, 0.3341, 0.5809], ["Ga", 0.8356, 0.6713, 0.587], ["Ga", 0.8382, 0.1691, 0.5836], ["N", 0.173, 0.668, 0.5731], ["N", 0.3374, 0.9981, 0.5719], ["N", 0.1723, 0.1692, 0.5707], ["N", 0.3423, 0.5077, 0.5721], ["N", 0.5066, 0.8358, 0.5723], ["N", 0.5026, 0.3343, 0.5704], ["N", 0.6713, 0.6704, 0.5717], ["N", 0.8416, 0.0051, 0.5711], ["N", 0.6708, 0.1655, 0.57], ["N", 0.8398, 0.5054, 0.5728], ["N", 0.0038, 0.8321, 0.5723], ["N", 0.0056, 0.335, 0.5718], ["Ga", 0.168, 0.6671, 0.532], ["Ga", 0.3335, 0.9991, 0.5312], ["Ga", 0.167, 0.1672, 0.5306], ["Ga", 0.3346, 0.5018, 0.5314], ["Ga", 0.5003, 0.8329, 0.5315], ["Ga", 0.4994, 0.3334, 0.5302], ["Ga", 0.6675, 0.6673, 0.5312], ["Ga", 0.8344, 0.0007, 0.5307], ["Ga", 0.6669, 0.1655, 0.53], ["Ga", 0.8358, 0.5025, 0.5315], ["Ga", 0.0005, 0.8326, 0.5315], ["Ga", 0.001, 0.3339, 0.5312], ["N", 0.0, 0.5, 0.5176], ["N", 0.1667, 0.8333, 0.5176], ["N", 0.0, 0.0, 0.5176], ["N", 0.1667, 0.3333, 0.5176], ["N", 0.3333, 0.6667, 0.5176], ["N", 0.3333, 0.1667, 0.5176], ["N", 0.5, 0.5, 0.5176], ["N", 0.6667, 0.8333, 0.5176], ["N", 0.5, 0.0, 0.5176], ["N", 0.6667, 0.3333, 0.5176], ["N", 0.8333, 0.6667, 0.5176], ["N", 0.8333, 0.1667, 0.5176], ["Ga", 0.0, 0.5, 0.4768], ["Ga", 0.1667, 0.8333, 0.4768], ["Ga", 0.0, 0.0, 0.4768], ["Ga", 0.1667, 0.3333, 0.4768], ["Ga", 0.3333, 0.6667, 0.4768], ["Ga", 0.3333, 0.1667, 0.4768], ["Ga", 0.5, 0.5, 0.4768], ["Ga", 0.6667, 0.8333, 0.4768], ["Ga", 0.5, 0.0, 0.4768], ["Ga", 0.6667, 0.3333, 0.4768], ["Ga", 0.8333, 0.6667, 0.4768], ["Ga", 0.8333, 0.1667, 0.4768], ["N", 0.1667, 0.6667, 0.4634], ["N", 0.3333, 1.0, 0.4634], ["N", 0.1667, 0.1667, 0.4634], ["N", 0.3333, 0.5, 0.4634], ["N", 0.5, 0.8333, 0.4634], ["N", 0.5, 0.3333, 0.4634], ["N", 0.6667, 0.6667, 0.4634], ["N", 0.8333, 1.0, 0.4634], ["N", 0.6667, 0.1667, 0.4634], ["N", 0.8333, 0.5, 0.4634], ["N", 0.0, 0.8333, 0.4634], ["N", 1.0, 0.3333, 0.4634], ["Ga", 0.1667, 0.6667, 0.4226], ["Ga", 0.3333, 1.0, 0.4226], ["Ga", 0.1667, 0.1667, 0.4226], ["Ga", 0.3333, 0.5, 0.4226], ["Ga", 0.5, 0.8333, 0.4226], ["Ga", 0.5, 0.3333, 0.4226], ["Ga", 0.6667, 0.6667, 0.4226], ["Ga", 0.8333, 1.0, 0.4226], ["Ga", 0.6667, 0.1667, 0.4226], ["Ga", 0.8333, 0.5, 0.4226], ["Ga", 0.0, 0.8333, 0.4226], ["Ga", 1.0, 0.3333, 0.4226], ["N", 0.0, 0.5, 0.4093], ["N", 0.1667, 0.8333, 0.4093], ["N", 0.0, 0.0, 0.4093], ["N", 0.1667, 0.3333, 0.4093], ["N", 0.3333, 0.6667, 0.4093], ["N", 0.3333, 0.1667, 0.4093], ["N", 0.5, 0.5, 0.4093], ["N", 0.6667, 0.8333, 0.4093], ["N", 0.5, 0.0, 0.4093], ["N", 0.6667, 0.3333, 0.4093], ["N", 0.8333, 0.6667, 0.4093], ["N", 0.8333, 0.1667, 0.4093], ["Ga", 0.0, 0.5, 0.3685], ["Ga", 0.1667, 0.8333, 0.3685], ["Ga", 0.0, 0.0, 0.3685], ["Ga", 0.1667, 0.3333, 0.3685], ["Ga", 0.3333, 0.6667, 0.3685], ["Ga", 0.3333, 0.1667, 0.3685], ["Ga", 0.5, 0.5, 0.3685], ["Ga", 0.6667, 0.8333, 0.3685], ["Ga", 0.5, 0.0, 0.3685], ["Ga", 0.6667, 0.3333, 0.3685], ["Ga", 0.8333, 0.6667, 0.3685], ["Ga", 0.8333, 0.1667, 0.3685], ["N", 0.1667, 0.6667, 0.3551], ["N", 0.3333, 1.0, 0.3551], ["N", 0.1667, 0.1667, 0.3551], ["N", 0.3333, 0.5, 0.3551], ["N", 0.5, 0.8333, 0.3551], ["N", 0.5, 0.3333, 0.3551], ["N", 0.6667, 0.6667, 0.3551], ["N", 0.8333, 1.0, 0.3551], ["N", 0.6667, 0.1667, 0.3551], ["N", 0.8333, 0.5, 0.3551], ["N", 0.0, 0.8333, 0.3551], ["N", 1.0, 0.3333, 0.3551], ["H", 0.3333, 1.0, 0.3338], ["H", 0.1667, 0.1667, 0.3338], ["H", 0.3333, 0.5, 0.3338], ["H", 0.5, 0.8333, 0.3338], ["H", 0.6667, 0.6667, 0.3338], ["H", 0.6667, 0.1667, 0.3338], ["H", 0.8333, 0.5, 0.3338], ["H", 0.0, 0.8333, 0.3338], ["H", 1.0, 0.3333, 0.3338], ["Ga", 0.9998, 0.5046, 0.0052], ["Ga", 0.162, 0.8365, 0.9997], ["Ga", 0.9943, 0.997, 0.0007], ["Ga", 0.1618, 0.332, 0.0011], ["Ga", 0.3275, 0.659, 0.9971], ["Ga", 0.3283, 0.1635, 0.0011], ["Ga", 0.4906, 0.4943, 0.9995], ["Ga", 0.6774, 0.8212, 0.9991], ["Ga", 0.4933, 0.9975, 0.9985], ["Ga", 0.6601, 0.3405, 0.9996], ["Ga", 0.8183, 0.6651, 0.9989], ["Ga", 0.8261, 0.1644, 0.0009], ["N", 0.1672, 0.672, 0.0129], ["N", 0.3297, 0.9979, 0.0145], ["N", 0.162, 0.1649, 0.0138], ["N", 0.3232, 0.4973, 0.014], ["N", 0.5024, 0.829, 0.009], ["N", 0.4914, 0.3291, 0.0142], ["N", 0.6527, 0.6525, 0.0159], ["N", 0.828, 0.998, 0.0139], ["N", 0.6607, 0.1695, 0.0115], ["N", 0.8324, 0.5039, 0.0131], ["N", 0.9939, 0.8301, 0.0133], ["N", 0.9951, 0.3343, 0.0137], ["Ga", 0.1687, 0.6693, 0.0542], ["Ga", 0.333, 0.0001, 0.0544], ["Ga", 0.1665, 0.1663, 0.0543], ["Ga", 0.3328, 0.5002, 0.054], ["Ga", 0.5008, 0.8323, 0.0523], ["Ga", 0.4985, 0.3334, 0.0542], ["Ga", 0.6648, 0.6648, 0.055], ["Ga", 0.8324, 0.9989, 0.0543], ["Ga", 0.6651, 0.1671, 0.0533], ["Ga", 0.8321, 0.5011, 0.0544], ["Ga", 0.9993, 0.8327, 0.0538], ["Ga", 0.0001, 0.3328, 0.0548], ["N", 0.0, 0.5, 0.0675], ["N", 0.1667, 0.8333, 0.0675], ["N", 0.0, 0.0, 0.0675], ["N", 0.1667, 0.3333, 0.0675], ["N", 0.3333, 0.6667, 0.0675], ["N", 0.3333, 0.1667, 0.0675], ["N", 0.5, 0.5, 0.0675], ["N", 0.6667, 0.8333, 0.0675], ["N", 0.5, 0.0, 0.0675], ["N", 0.6667, 0.3333, 0.0675], ["N", 0.8333, 0.6667, 0.0675], ["N", 0.8333, 0.1667, 0.0675], ["Ga", 0.0, 0.5, 0.1083], ["Ga", 0.1667, 0.8333, 0.1083], ["Ga", 0.0, 0.0, 0.1083], ["Ga", 0.1667, 0.3333, 0.1083], ["Ga", 0.3333, 0.6667, 0.1083], ["Ga", 0.3333, 0.1667, 0.1083], ["Ga", 0.5, 0.5, 0.1083], ["Ga", 0.6667, 0.8333, 0.1083], ["Ga", 0.5, 0.0, 0.1083], ["Ga", 0.6667, 0.3333, 0.1083], ["Ga", 0.8333, 0.6667, 0.1083], ["Ga", 0.8333, 0.1667, 0.1083], ["N", 0.1667, 0.6667, 0.1217], ["N", 0.3333, 1.0, 0.1217], ["N", 0.1667, 0.1667, 0.1217], ["N", 0.3333, 0.5, 0.1217], ["N", 0.5, 0.8333, 0.1217], ["N", 0.5, 0.3333, 0.1217], ["N", 0.6667, 0.6667, 0.1217], ["N", 0.8333, 1.0, 0.1217], ["N", 0.6667, 0.1667, 0.1217], ["N", 0.8333, 0.5, 0.1217], ["N", 0.0, 0.8333, 0.1217], ["N", 1.0, 0.3333, 0.1217], ["Ga", 0.1667, 0.6667, 0.1625], ["Ga", 0.3333, 1.0, 0.1625], ["Ga", 0.1667, 0.1667, 0.1625], ["Ga", 0.3333, 0.5, 0.1625], ["Ga", 0.5, 0.8333, 0.1625], ["Ga", 0.5, 0.3333, 0.1625], ["Ga", 0.6667, 0.6667, 0.1625], ["Ga", 0.8333, 1.0, 0.1625], ["Ga", 0.6667, 0.1667, 0.1625], ["Ga", 0.8333, 0.5, 0.1625], ["Ga", 0.0, 0.8333, 0.1625], ["Ga", 1.0, 0.3333, 0.1625], ["N", 0.0, 0.5, 0.1758], ["N", 0.1667, 0.8333, 0.1758], ["N", 0.0, 0.0, 0.1758], ["N", 0.1667, 0.3333, 0.1758], ["N", 0.3333, 0.6667, 0.1758], ["N", 0.3333, 0.1667, 0.1758], ["N", 0.5, 0.5, 0.1758], ["N", 0.6667, 0.8333, 0.1758], ["N", 0.5, 0.0, 0.1758], ["N", 0.6667, 0.3333, 0.1758], ["N", 0.8333, 0.6667, 0.1758], ["N", 0.8333, 0.1667, 0.1758], ["Ga", 0.0, 0.5, 0.2166], ["Ga", 0.1667, 0.8333, 0.2166], ["Ga", 0.0, 0.0, 0.2166], ["Ga", 0.1667, 0.3333, 0.2166], ["Ga", 0.3333, 0.6667, 0.2166], ["Ga", 0.3333, 0.1667, 0.2166], ["Ga", 0.5, 0.5, 0.2166], ["Ga", 0.6667, 0.8333, 0.2166], ["Ga", 0.5, 0.0, 0.2166], ["Ga", 0.6667, 0.3333, 0.2166], ["Ga", 0.8333, 0.6667, 0.2166], ["Ga", 0.8333, 0.1667, 0.2166], ["N", 0.1667, 0.6667, 0.23], ["N", 0.3333, 1.0, 0.23], ["N", 0.1667, 0.1667, 0.23], ["N", 0.3333, 0.5, 0.23], ["N", 0.5, 0.8333, 0.23], ["N", 0.5, 0.3333, 0.23], ["N", 0.6667, 0.6667, 0.23], ["N", 0.8333, 1.0, 0.23], ["N", 0.6667, 0.1667, 0.23], ["N", 0.8333, 0.5, 0.23], ["N", 0.0, 0.8333, 0.23], ["N", 1.0, 0.3333, 0.23], ["H", 0.3333, 1.0, 0.2513], ["H", 0.1667, 0.1667, 0.2513], ["H", 0.3333, 0.5, 0.2513], ["H", 0.5, 0.8333, 0.2513], ["H", 0.6667, 0.6667, 0.2513], ["H", 0.6667, 0.1667, 0.2513], ["H", 0.8333, 0.5, 0.2513], ["H", 0.0, 0.8333, 0.2513], ["H", 1.0, 0.3333, 0.2513], ["Si", 0.6564, 0.4456, 0.9345], ["In", 0.6126, 0.9457, 0.7164], ["O", 0.9699, 0.6202, 0.6758], ["O", 0.3196, 0.3524, 0.7674], ["O", 0.1148, 0.4784, 0.8497], ["O", 0.6064, 0.6721, 0.6619], ["In", 0.4103, 0.2566, 0.8809], ["In", 0.9191, 0.1877, 0.7687], ["O", 0.6091, 0.2934, 0.7639], ["O", 0.4574, 0.5118, 0.9636], ["O", 0.0875, 0.8829, 0.8207], ["O", 0.7191, 0.0786, 0.7842], ["O", 0.9463, 0.3382, 0.6791], ["O", 0.0783, 0.2953, 0.7383], ["In", 0.818, 0.0749, 0.8664], ["O", 0.8529, 0.1683, 0.9635], ["In", 0.1766, 0.0055, 0.6467], ["Si", 0.3199, 0.0133, 0.9503], ["O", 0.9983, 0.0295, 0.962], ["O", 0.3171, 0.9955, 0.9162], ["O", 0.3861, 0.359, 0.6756], ["In", 0.511, 0.5422, 0.76], ["In", 0.148, 0.4264, 0.8089], ["O", 0.2382, 0.2107, 0.7195], ["O", 0.1691, 0.8902, 0.9626], ["O", 0.3594, 0.7075, 0.6265], ["O", 0.6996, 0.6356, 0.742], ["O", 0.7704, 0.4024, 0.9233], ["O", 0.0359, 0.4791, 0.9265], ["O", 0.2667, 0.5945, 0.7829], ["O", 0.4629, 0.7857, 0.6905], ["O", 0.5971, 0.9656, 0.8477], ["O", 0.099, 0.5735, 0.7358], ["O", 0.3382, 0.1543, 0.6213], ["In", 0.5373, 0.0892, 0.7805], ["O", 0.8037, 0.2553, 0.8628], ["In", 0.1623, 0.6649, 0.6478], ["O", 0.8248, 0.1873, 0.6234], ["O", 0.907, 0.5954, 0.8201], ["O", 0.2293, 0.7189, 0.9131], ["In", 0.4055, 0.5534, 0.6789], ["O", 0.0042, 0.8785, 0.6748], ["In", 0.935, 0.8219, 0.9406], ["O", 0.0207, 0.492, 0.6247], ["Si", 0.61, 0.2507, 0.731], ["O", 0.9614, 0.7533, 0.7238], ["O", 0.6491, 0.2064, 0.6652], ["O", 0.0294, 0.1287, 0.8682], ["In", 0.5449, 0.8492, 0.6487], ["O", 0.2541, 0.8587, 0.8671], ["O", 0.7339, 0.7031, 0.8436], ["O", 0.6595, 0.2484, 0.8173], ["O", 0.206, 0.3549, 0.622], ["O", 0.0188, 0.0017, 0.6218], ["Si", 0.0317, 0.5587, 0.7652], ["O", 0.367, 0.0938, 0.7973], ["O", 0.0755, 0.2112, 0.799], ["In", 0.9278, 0.1729, 0.7009], ["In", 0.7204, 0.6046, 0.8795], ["In", 0.5355, 0.5871, 0.8308], ["O", 0.2325, 0.2123, 0.9046], ["O", 0.7875, 0.7746, 0.972], ["In", 0.0509, 0.053, 0.8287], ["O", 0.2778, 0.5013, 0.914], ["O", 0.479, 0.4657, 0.8712], ["Si", 0.8575, 0.6824, 0.7495], ["Si", 0.665, 0.2595, 0.8512], ["O", 0.1962, 0.8174, 0.693], ["In", 0.3526, 0.2741, 0.8049], ["In", 0.868, 0.9441, 0.6525], ["Si", 0.6772, 0.1752, 0.6338], ["O", 0.9512, 0.6452, 0.9481], ["O", 0.1032, 0.7043, 0.7841], ["In", 0.3157, 0.9888, 0.8347], ["O", 0.7153, 0.4233, 0.8583], ["Si", 0.2056, 0.5818, 0.9303], ["O", 0.5477, 0.0212, 0.624], ["In", 0.2957, 0.4971, 0.8711], ["Si", 0.0664, 0.0991, 0.8995], ["Si", 0.3165, 0.8689, 0.8979], ["Si", 0.9281, 0.5385, 0.9229], ["In", 0.4961, 0.2899, 0.6463], ["O", 0.8707, 0.544, 0.76], ["O", 0.6561, 0.2964, 0.6183], ["O", 0.9398, 0.61, 0.8918], ["O", 0.0153, 0.9383, 0.9053], ["Si", 0.0009, 0.7426, 0.8023], ["O", 0.5359, 0.711, 0.7896], ["O", 0.4512, 0.0025, 0.9619], ["O", 0.5053, 0.3396, 0.9204], ["O", 0.4381, 0.8772, 0.7977], ["Si", 0.9852, 0.1642, 0.9515], ["O", 0.7029, 0.8723, 0.6226], ["In", 0.9438, 0.4995, 0.8579], ["O", 0.1353, 0.3, 0.9618], ["O", 0.4733, 0.8937, 0.8966], ["Si", 0.6656, 0.5886, 0.6428], ["O", 0.1732, 0.8336, 0.6257], ["O", 0.8466, 0.9945, 0.8281], ["O", 0.5025, 0.2874, 0.7152], ["O", 0.5582, 0.4621, 0.7987], ["O", 0.7641, 0.3307, 0.7193], ["O", 0.7007, 0.8862, 0.887], ["O", 0.5071, 0.1569, 0.8629], ["O", 0.8073, 0.6816, 0.6253], ["Si", 0.3591, 0.2347, 0.6975], ["O", 0.2677, 0.1548, 0.8429], ["Si", 0.4046, 0.7413, 0.7785], ["In", 0.8121, 0.414, 0.6798], ["O", 0.3595, 0.494, 0.7251], ["In", 0.7343, 0.4341, 0.7957], ["O", 0.5445, 0.0794, 0.7343], ["O", 0.4552, 0.6986, 0.8591], ["O", 0.4357, 0.784, 0.7457], ["O", 0.0267, 0.1428, 0.6681], ["O", 0.9794, 0.4124, 0.7835], ["In", 0.3304, 0.3511, 0.9397], ["In", 0.2683, 0.6949, 0.7124], ["In", 0.0427, 0.3217, 0.6445], ["O", 0.6729, 0.4742, 0.6634], ["O", 0.5353, 0.4845, 0.622], ["O", 0.6616, 0.4379, 0.9681], ["O", 0.3215, 0.4323, 0.8275], ["O", 0.252, 0.6161, 0.962], ["O", 0.3289, 0.1604, 0.9614], ["O", 0.7113, 0.6044, 0.9217], ["O", 0.2211, 0.5558, 0.677], ["In", 0.6573, 0.9127, 0.8104], ["O", 0.906, 0.7712, 0.7792], ["O", 0.9801, 0.1567, 0.9179], ["Si", 0.2403, 0.3371, 0.7373], ["Si", 0.5526, 0.8521, 0.8737], ["Si", 0.0297, 0.7671, 0.6924], ["O", 0.727, 0.983, 0.6777], ["O", 0.335, 0.1105, 0.677], ["O", 0.8159, 0.0542, 0.7341]]}, "definitions": "The barrier for holes is the channel's valence edge less the insulator's, and that for electrons is the insulator's conduction edge less the channel's. By our own rule, the glass's valence edge passes over one filled level for every 20 anions, which in oxides usually puts it 0.2 to 0.7 eV under the highest, and with nitrogen can put it further. Its conduction edge passes over up to as many empty levels that are spread over fewer than ten atoms.", "run_times": ["r²SCAN and HSE06 on the channel's crystal (4 atoms): 11 s on 16 vCPUs (Intel Xeon).", "melt, quench and vibrations of the glass with PET-MAD, 6 runs (116 atoms): 1,939 to 2,180 s each on 4 vCPUs (AMD EPYC).", "r²SCAN relaxation of the glass in the DFT code, 6 runs (116 atoms): 152 to 757 s each on 16 vCPUs (AMD EPYC, Intel Xeon).", "levels of the glass in the DFT code, once with HSE06 and twice with dielectric-dependent PBE0, 6 runs (116 atoms): 244 to 493 s each on 16 vCPUs (AMD EPYC, Intel Xeon).", "melt and quench of the insulator on the channel with PET-MAD, 10 runs (304 atoms): 893 to 2,188 s each on 16 vCPUs (AMD EPYC, Intel Xeon).", "r²SCAN relaxation of the stack in the DFT code, 10 runs (394 atoms): 337 to 1,380 s each on 16 vCPUs (AMD EPYC, Intel Xeon)."]}